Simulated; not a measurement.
{"material": "amorphous SiO₂/largely crystalline HfO₂ with an oxide layer of 50% Tm and 50% Y", "family": "dipole layers between amorphous silica and largely crystalline hafnia", "design": {"dopant": "Y", "codopant": "Tm", "share": 50}, "added_cations_1e14_per_cm2": {"Tm": 3.63, "Y": 3.63}, "method": "Learned potentials made this structure. NEP89 quenched the two films, and PET-MAD relaxed them, and then, with every mass set to 25 u, melted the middle of the stack at 5000 K, held it at 3200 K for 4.5 ps, cooled it to 1400 K in 9 ps and then to 100 K, and relaxed it. r²SCAN in our DFT code at 500 eV (PAW, Γ point, dipole correction) then relaxed it for up to 12 steps, towards 0.12 eV/Å. Atoms tagged 0 stayed where the potentials put them, and those tagged 2 moved as one body. The undoped stacks' and crystalline oxides' values were calculated beforehand in our DFT code, with the same PAW files. A threshold shift is the vacuum step of a blank, which is the same stack with a layer of HfO₂, less this stack's. The learned potential is poor for open 4f shells, so it melted Lu in place of Tm, and only the DFT relaxation tells the two apart. There Tm is trivalent, with its 4f electrons held in the core, so their levels are left out of the gap.", "check_against_measurements": "This method missed its check: for six elements, differences between mean shifts were 0.32 V off, where 0.25 was allowed and predicting no change gives 0.44. That supports a large change's direction, and not its size. The other quantities are unchecked. No measured shift was compared for Tm. Measured with Y alone, in other stacks: −0.14 V for 0.1 nm of its oxide, and −0.22 V for 0.7 nm (Zheng et al., IEEE Transactions on Electron Devices, 2022).", "limits": "There is no silicon channel, gate metal or fixed charge, and the layer was put at the interface by hand. The potentials have no explicit long-range electrostatics. PET-MAD's energies favour large dipoles more than r²SCAN's do, so it probably exaggerates differences between layers. The slab's free faces can set its gap. The melt's height is fixed by an assumed volume for each oxide, which the added thickness mostly repeats.", "note": "This is one small glass. Its step scatters from glass to glass by 0.6 to 1.2 V, depending on the layer, so only the mean of many is a prediction. A state's shares are as our DFT code divides it among the atoms, and another division would give other shares.", "caution": "Some of these results are doubtful; see the notes after them.", "zero_of_the_shifts": "The blank only adds HfO₂ to HfO₂, which should shift nothing, yet its vacuum step lies 0.26 ± 0.05 V from that of the stack with no layer, for an unknown cause. So the zero of these shifts is unsure by about that much, and those from the blank were mostly more negative than the measured ones.", "threshold_shift_of_all_cells_V": {"mean": -0.305, "standard_error": 0.077, "cells": 127, "mean_from_the_stack_with_no_layer": -0.043}, "r2SCAN": {"vacuum_step_hafnia_less_silica_eV": -0.795, "slab_gap_eV": 4.138, "highest_filled_state_shares": {"O": 0.93, "Si": 0.0, "Hf": 0.05, "Y": 0.0, "Tm": 0.01}, "lowest_empty_state_shares": {"O": 0.39, "Si": 0.0, "Hf": 0.6, "Y": 0.0, "Tm": 0.01}, "threshold_shift_V": -0.203, "largest_force_left_eV_per_angstrom": 0.1, "dopants": {"Tm": {"effective_coordination_number": 5.6, "oxygen_bond_angstrom": 2.258, "share_of_its_oxygens_on_Si": 0.39, "share_of_its_oxygens_on_Hf": 0.61}, "Y": {"effective_coordination_number": 5.06, "oxygen_bond_angstrom": 2.259, "share_of_its_oxygens_on_Si": 0.65, "share_of_its_oxygens_on_Hf": 0.5}}, "Si_O_Si_bridges": 38, "oxygens_on_one_Si": 20, "O_O_bonds": 0}, "structure_from_the_learned_potentials": {"cell_angstrom": [10.5, 10.5, 30.0], "elements": "O O Si Si Si Si O Si O O O Si O O O O O O O O Si Si Si Si O O O O O O O Si O O O O O O Si O Si O O O Si Si Si Si O O Si Si Si O O O Si O O O O O O Si Si Si O O O O O O Hf O O O Hf O Hf O O Hf Hf O Hf O O O O Hf O Hf Hf O O O O O O O O O O O O O O O O Hf O O Hf Hf O Hf O O O O Hf Hf Hf O Hf Hf Hf Hf O O O O O O Hf O O O O Hf Hf O O Hf O O O Y O Tm O O Tm Y Y O O Tm O O Y O O Tm", "tags": "01000011111001110101001001000010001001101101101111101111101100010011000011211122222122212221112211222121211111121222211212121221121122211211212111111111111111111111", "positions_angstrom": [[1.488, 1.186, 7.291], [3.69, 1.426, 10.309], [5.208, 3.607, 6.635], [2.001, 6.512, 8.856], [0.108, 1.765, 7.986], [2.524, 10.424, 7.065], [0.787, 0.695, 14.633], [9.661, 0.381, 14.471], [4.412, 2.981, 12.395], [5.126, 8.693, 12.997], [8.808, 1.711, 14.326], [10.142, 4.735, 8.286], [2.964, 9.984, 8.584], [9.702, 8.921, 10.787], [4.728, 9.647, 10.553], [7.045, 7.67, 17.819], [0.076, 7.246, 5.492], [7.161, 6.343, 14.798], [6.92, 10.474, 6.504], [3.793, 6.223, 12.539], [5.449, 0.636, 6.838], [6.545, 5.991, 6.777], [3.897, 6.419, 10.968], [3.738, 6.014, 6.5], [5.057, 3.62, 8.252], [2.327, 3.133, 14.657], [7.717, 6.801, 6.021], [5.443, 2.107, 6.158], [2.614, 6.814, 5.668], [1.752, 9.341, 6.133], [2.528, 6.996, 10.298], [5.653, 4.68, 9.315], [9.348, 0.839, 7.476], [1.266, 7.563, 7.86], [8.312, 5.654, 12.089], [9.539, 5.99, 7.465], [3.376, 6.123, 8.085], [0.542, 0.493, 11.705], [8.18, 5.487, 10.492], [9.103, 8.836, 6.606], [5.59, 8.676, 11.489], [0.271, 1.82, 9.565], [10.342, 3.314, 7.505], [9.754, 2.838, 11.812], [1.565, 1.933, 15.424], [9.23, 7.217, 6.421], [3.308, 1.887, 11.83], [8.441, 7.236, 18.547], [4.37, 4.981, 10.305], [9.151, 4.58, 9.568], [0.443, 2.024, 11.174], [4.172, 0.146, 9.463], [0.072, 9.521, 12.038], [6.776, 4.516, 10.503], [8.228, 7.0, 9.863], [1.223, 8.561, 12.543], [0.632, 6.271, 14.942], [7.96, 9.428, 8.701], [3.397, 0.79, 13.028], [7.195, 8.938, 11.283], [6.523, 4.466, 6.209], [3.907, 4.44, 6.072], [3.986, 0.092, 6.318], [8.266, 8.606, 10.088], [1.427, 7.761, 6.243], [8.323, 10.082, 7.274], [6.054, 2.006, 16.113], [5.298, 7.235, 10.744], [5.176, 6.732, 6.31], [1.083, 5.178, 8.896], [6.45, 5.825, 8.428], [5.37, 0.556, 8.457], [3.086, 5.107, 15.98], [5.586, 5.042, 20.354], [7.548, 4.258, 22.686], [4.886, 9.696, 16.481], [6.683, 4.688, 15.676], [8.571, 3.069, 18.36], [7.549, 8.039, 24.065], [0.553, 6.793, 22.484], [4.048, 4.264, 22.696], [5.799, 5.375, 22.969], [4.046, 8.042, 24.071], [9.351, 4.3, 20.811], [5.799, 0.131, 22.978], [0.548, 4.263, 22.695], [9.298, 1.494, 24.458], [5.783, 10.376, 20.834], [2.297, 1.498, 24.465], [4.048, 2.794, 24.089], [5.798, 1.496, 24.455], [0.803, 3.445, 20.763], [7.641, 4.252, 19.743], [0.696, 0.489, 18.411], [2.298, 9.191, 24.502], [2.298, 3.943, 24.508], [6.576, 2.644, 20.333], [7.086, 0.624, 18.307], [9.295, 3.939, 24.507], [0.551, 9.517, 22.685], [4.041, 1.545, 22.502], [7.66, 6.384, 19.749], [2.297, 6.748, 24.449], [2.366, 8.831, 15.807], [7.547, 1.541, 22.5], [2.895, 3.883, 17.411], [9.475, 9.681, 13.331], [2.318, 4.668, 20.935], [1.68, 8.535, 18.445], [4.046, 9.328, 20.455], [8.574, 3.871, 15.849], [4.036, 6.793, 22.485], [7.441, 0.878, 20.265], [0.55, 8.041, 24.07], [5.8, 9.186, 24.497], [2.298, 0.136, 22.983], [7.548, 9.513, 22.679], [4.721, 4.482, 14.934], [4.149, 6.556, 17.042], [4.046, 9.518, 22.685], [3.53, 8.539, 17.395], [0.548, 2.794, 24.09], [5.215, 0.812, 17.572], [9.299, 6.744, 24.437], [0.482, 9.667, 19.786], [9.298, 5.374, 22.969], [2.298, 5.381, 22.974], [5.72, 6.386, 18.717], [9.49, 8.472, 18.813], [5.801, 3.94, 24.508], [2.234, 2.126, 20.247], [2.197, 9.901, 20.898], [5.796, 6.746, 24.436], [0.55, 1.546, 22.503], [7.548, 2.792, 24.086], [4.361, 7.729, 19.4], [9.311, 0.189, 20.734], [9.297, 9.184, 24.495], [0.706, 3.608, 18.799], [2.167, 2.169, 18.21], [9.3, 0.13, 22.978], [0.464, 2.488, 16.491], [7.546, 6.787, 22.481], [10.009, 4.259, 17.324], [6.457, 4.782, 17.728], [10.133, 5.554, 13.901], [10.266, 7.615, 15.273], [4.397, 2.166, 14.522], [2.193, 6.482, 14.565], [5.466, 4.74, 12.604], [4.256, 2.206, 18.669], [9.172, 10.329, 15.93], [8.952, 3.736, 13.47], [8.66, 7.269, 13.689], [3.036, 8.432, 13.697], [2.814, 1.284, 16.318], [9.268, 6.015, 17.84], [4.202, 3.259, 20.546], [3.838, 10.19, 18.722], [1.886, 2.644, 11.593], [0.412, 9.147, 16.734], [6.846, 3.729, 13.796], [0.92, 5.326, 16.248], [8.176, 1.746, 16.585]]}, "structure_after_r2SCAN": {"cell_angstrom": [10.5, 10.5, 30.0], "elements": "O O Si Si Si Si O Si O O O Si O O O O O O O O Si Si Si Si O O O O O O O Si O O O O O O Si O Si O O O Si Si Si Si O O Si Si Si O O O Si O O O O O O Si Si Si O O O O O O Hf O O O Hf O Hf O O Hf Hf O Hf O O O O Hf O Hf Hf O O O O O O O O O O O O O O O O Hf O O Hf Hf O Hf O O O O Hf Hf Hf O Hf Hf Hf Hf O O O O O O Hf O O O O Hf Hf O O Hf O O O Y O Tm O O Tm Y Y O O Tm O O Y O O Tm", "tags": "01000011111001110101001001000010001001101101101111101111101100010011000011211122222122212221112211222121211111121222211212121221121122211211212111111111111111111111", "positions_angstrom": [[1.488, 1.186, 7.291], [3.694, 1.491, 10.206], [5.208, 3.607, 6.635], [2.001, 6.512, 8.856], [0.108, 1.765, 7.986], [2.524, 10.424, 7.065], [0.903, 0.528, 14.51], [9.797, 0.14, 14.466], [4.403, 3.128, 12.254], [5.1, 8.658, 13.013], [8.848, 1.41, 14.321], [10.142, 4.735, 8.286], [2.964, 9.984, 8.584], [9.727, 8.829, 10.765], [4.715, 9.683, 10.587], [7.067, 7.241, 17.71], [0.076, 7.246, 5.492], [7.059, 5.903, 14.609], [6.92, 10.474, 6.504], [3.839, 6.198, 12.546], [5.449, 0.636, 6.838], [6.545, 5.991, 6.777], [3.907, 6.412, 10.965], [3.738, 6.014, 6.5], [5.057, 3.62, 8.252], [2.466, 2.921, 14.73], [7.717, 6.801, 6.021], [5.443, 2.107, 6.158], [2.614, 6.814, 5.668], [1.752, 9.341, 6.133], [2.534, 6.985, 10.301], [5.653, 4.68, 9.315], [9.348, 0.839, 7.476], [1.266, 7.563, 7.86], [8.173, 5.532, 12.106], [9.539, 5.99, 7.465], [3.376, 6.123, 8.085], [0.61, 0.351, 11.658], [8.154, 5.444, 10.486], [9.103, 8.836, 6.606], [5.574, 8.695, 11.505], [0.261, 1.764, 9.558], [10.342, 3.314, 7.505], [9.711, 2.627, 11.814], [1.706, 1.659, 15.407], [9.23, 7.217, 6.421], [3.338, 1.99, 11.718], [8.414, 6.849, 18.543], [4.377, 5.012, 10.273], [9.17, 4.575, 9.584], [0.448, 1.891, 11.165], [4.172, 0.146, 9.463], [0.158, 9.368, 12.008], [6.778, 4.455, 10.466], [8.198, 6.973, 9.909], [1.331, 8.419, 12.498], [0.587, 5.915, 14.925], [7.96, 9.428, 8.701], [3.517, 0.869, 12.872], [7.178, 8.959, 11.268], [6.523, 4.466, 6.209], [3.907, 4.44, 6.072], [3.986, 0.092, 6.318], [8.261, 8.594, 10.096], [1.427, 7.761, 6.243], [8.323, 10.082, 7.274], [6.041, 1.752, 16.039], [5.284, 7.264, 10.741], [5.176, 6.732, 6.31], [1.083, 5.178, 8.896], [6.45, 5.825, 8.428], [5.37, 0.556, 8.457], [3.023, 4.732, 16.004], [5.549, 4.749, 20.311], [7.517, 3.974, 22.633], [4.829, 9.273, 16.442], [6.647, 4.329, 15.723], [8.531, 2.656, 18.348], [7.518, 7.754, 24.012], [0.522, 6.508, 22.43], [4.017, 3.979, 22.642], [5.768, 5.09, 22.916], [4.015, 7.757, 24.018], [9.322, 3.992, 20.764], [5.768, -0.154, 22.924], [0.517, 3.978, 22.642], [9.267, 1.208, 24.405], [5.758, 10.101, 20.777], [2.266, 1.213, 24.412], [4.017, 2.509, 24.036], [5.767, 1.21, 24.402], [0.772, 3.107, 20.755], [7.61, 3.942, 19.7], [0.682, 0.11, 18.427], [2.267, 8.906, 24.449], [2.267, 3.658, 24.455], [6.527, 2.356, 20.294], [6.943, 0.3, 18.208], [9.264, 3.654, 24.454], [0.52, 9.232, 22.632], [4.01, 1.26, 22.449], [7.594, 6.083, 19.757], [2.266, 6.463, 24.396], [2.249, 8.459, 15.867], [7.516, 1.256, 22.447], [2.846, 3.585, 17.497], [9.589, 9.45, 13.324], [2.281, 4.343, 20.891], [1.64, 8.154, 18.539], [4.029, 9.081, 20.399], [8.541, 3.52, 15.84], [4.005, 6.508, 22.432], [7.388, 0.598, 20.146], [0.519, 7.756, 24.017], [5.769, 8.902, 24.444], [2.267, -0.148, 22.93], [7.517, 9.228, 22.626], [4.733, 4.304, 14.967], [4.094, 6.208, 17.079], [4.015, 9.233, 22.632], [3.471, 8.18, 17.413], [0.517, 2.509, 24.037], [5.06, 0.506, 17.394], [9.268, 6.458, 24.384], [0.459, 9.324, 19.835], [9.267, 5.089, 22.916], [2.267, 5.096, 22.921], [5.673, 6.067, 18.689], [9.455, 8.087, 18.794], [5.77, 3.655, 24.455], [2.229, 1.81, 20.244], [2.18, 9.632, 20.875], [5.765, 6.461, 24.383], [0.519, 1.26, 22.45], [7.517, 2.507, 24.033], [4.404, 7.472, 19.388], [9.248, -0.12, 20.676], [9.266, 8.899, 24.442], [0.638, 3.18, 18.798], [2.142, 1.797, 18.216], [9.269, -0.154, 22.925], [0.566, 2.154, 16.475], [7.515, 6.502, 22.428], [10.002, 3.849, 17.326], [6.448, 4.434, 17.73], [10.078, 5.248, 13.855], [10.196, 7.236, 15.304], [4.632, 2.087, 14.264], [2.142, 6.13, 14.549], [5.624, 4.798, 12.683], [4.241, 1.855, 18.639], [9.32, 10.059, 15.915], [8.859, 3.426, 13.49], [8.628, 7.014, 13.738], [3.043, 8.093, 13.765], [2.912, 0.974, 16.322], [9.238, 5.572, 17.923], [4.168, 2.952, 20.499], [3.75, 9.894, 18.653], [1.843, 2.618, 11.558], [0.327, 8.711, 16.845], [6.722, 3.322, 13.772], [0.846, 4.962, 16.226], [8.123, 1.365, 16.573]]}, "notes_on_the_results": {"known_limit": "Where our DFT code holds a lanthanide's 4f shell in the core, it uses pslibrary's PAW files with an added f projector. That projector was set by agreement with VASP, so a repeat in VASP isn't wholly independent. "}, "run_times": ["melt and quench of 2 cells with the learned potential PET-MAD, 64 runs (164 atoms): 2,358 to 5,002 s each on 4 vCPUs (AMD EPYC, Intel Xeon).", "r²SCAN relaxation in our DFT code, 128 runs (164 atoms): 153 to 1,364 s each on 16 vCPUs (AMD EPYC, Intel Xeon).", "HSE06 single point in our DFT code, 4 runs (164 atoms): 832 to 1,126 s each on 16 vCPUs (AMD EPYC, Intel Xeon)."]}